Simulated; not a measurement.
{"formula": "Rb3NbF7", "space_group": "Cm", "property": "magnetic ground state among collinear orders", "method": {"name": "r²SCAN", "program": "dft", "known_error": "On insulators without a U in our tests, it told rightly whether a magnet has a net moment or is an antiferromagnet in 124 of 135, missed measured ordered moments by 0.4 μB on average, and gave an order to 9 of 22 that really have none. Its competing phases and elements may have used any of our builds. Put on one zero, their energies agreed within 0.13 meV per atom in nine of ten, but about one magnetic run in fifty ended in another state."}, "notes": ["The moments are spins alone, and a site's is that within a sphere whose radius is about 0.4 of its atom's shortest bond. That holds only a third to three quarters of a 4d or 5d ion's spin."], "caution": "Some of these results are doubtful; see the notes after them.", "values": {"magnetic_order": "ferromagnetic", "kind_of_order_is_decided_in_this_method": false, "net_moment_μB_per_formula_unit": 1.0, "magnetisation_T": 0.054, "site_moments_μB": {"Nb": 0.52}}, "structure": {"cell": {"a": 8.796, "b": 8.49, "c": 6.989, "beta": 124.41}, "sites": [["Rb", "2a", 0, 0, 0], ["Rb", "4b", 0.006, 0.2639, 0.5051], ["Nb", "2a", 0.4573, 0, 0.9703], ["F", "2a", 0.1727, 0, 0.7625], ["F", "2a", 0.3669, 0, 0.1831], ["F", "2a", 0.6288, 0, 0.8623], ["F", "4b", 0.135, 0.3372, 0.2052], ["F", "4b", 0.3817, 0.2082, 0.7853]], "relaxed_in": "r²SCAN", "starting_structure": "a calculated one from the Alexandria database"}, "ground_state": {"method": "r²SCAN", "program": "dft", "energy_above_hull_meV_per_atom": 21}, "notes_on_the_results": {"notes": ["The lowest orders that were compared lie within 1 meV per magnetic atom of each other, so in this method the crystal would order only below about 10 K, if at all, unless other pairs of spins couple more strongly.", "The magnetic order is undecided, since the lowest states are too close to rank with confidence. One of them has opposed spins and no net moment, and the values are for another.", "This is the lowest state found from seven collinear starts. With the full k-points, and relaxed only where that promised a gain, the best other state, in which the share of Nb–Nb pairs that are opposed is half at 6.11 Å and all at 6.99 Å, lies within 0.1 meV per Nb of it.", "Without a U, the gap in r²SCAN of a compound with moments on an open d shell can be several times too narrow."]}}